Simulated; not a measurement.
{"formula": "EuAl2Te4", "space_group": "P4/nbm", "property": "band gap", "method": {"name": "HSE06, without phonons or spin–orbit coupling", "program": "our DFT code", "known_error": "In our tests on three rock-salt chalcogenides of divalent europium, HSE06's gap was 1 to 1.5 eV narrower than the measured one, and we have no test on its other compounds."}, "notes": ["The least direct gap is taken within one spin.", "With divalent europium this gap depends on the code: VASP's is usually about 0.3 eV narrower than our DFT code's.", "Spin–orbit coupling, which is left out, may narrow this gap.", "In our tests on 257 tellurides, it took 0.2 eV off the gap in the median, and up to 0.6.", "HSE06's band edges were sought on its k-mesh, at points where the ground state's bands lie at or near their edges, and where its own levels pointed to a narrower gap. So a place that symmetry doesn't fix is usually taken from those bands, and is only rough.", "HSE06 with spin–orbit coupling isn't set up here for magnets.", "Coordinates of k are in the reciprocal axes of the conventional cell.", "The remaining notes are on the crystal's structure and ground state.", "r²SCAN can make the volume of a compound of divalent Eu 5% too small.", "r²SCAN puts europium's filled 4f states too high, so the real gap may be much wider than r²SCAN's.", "The ground state's two gaps alone don't show whether spin–orbit coupling has inverted the bands.", "r²SCAN+rVV10 can choose the wrong magnetic order, or give one to a crystal that really has none."], "caution": "The crystal's structure or ground state is in some doubt; see the notes after the results.", "values": {"band_gap_eV": 1.81, "gap_type": "indirect", "valence_top_at": "near k = (0.33, 0.33, 0)", "conduction_bottom_at": "Γ", "least_direct_gap_eV": 1.96, "least_direct_gap_at": "Γ", "band_gap_with_spin_orbit_eV": null}, "structure": {"origin_choice": 2, "cell": {"a": 8.188, "c": 6.713}, "sites": [["Eu", "2a", 0.25, 0.25, 0], ["Al", "2c", 0.75, 0.25, 0], ["Al", "2d", 0.75, 0.25, 0.5], ["Te", "8m", 0.0748, 0.9252, 0.2488]], "relaxed_in": "r²SCAN+rVV10", "starting_structure": "a guess, made by putting other elements into another crystal's structure, and relaxing or resizing it with learned potentials"}, "ground_state": {"method": "r²SCAN+rVV10", "program": "our DFT code", "energy_above_hull_meV_per_atom": 0, "band_gap_eV": 0.32, "band_gap_with_spin_orbit_eV": 0.1, "magnetic_order": "ferromagnetic", "kind_of_order_is_decided_in_this_method": false}, "notes_on_the_results": {"notes": ["Both edges belong to the majority spin.", "The remaining notes are on the crystal's structure and ground state.", "The magnetic order is undecided, since the lowest states are too close to rank with confidence.", "The gap depends on the order: in r²SCAN+rVV10 and on the same k-points, another state, with opposed spins and no net moment, has a gap that is 0.06 eV wider."]}, "run_times": {"this_property": ["Our DFT code, HSE06 single point with band energies (14 atoms, 3×3×3 k-mesh, bands at 6 k-points, spin-polarised): 57 s on 16 vCPUs (Intel Xeon)."]}}